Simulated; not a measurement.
{"formula": "NaNpMo2O8", "space_group": "I-4", "property": "magnetic ground state among collinear orders", "method": {"name": "r²SCAN+U (U = 1 eV on Np and 2.7 eV on Mo)", "program": "dft", "known_error": "Our tests don't give its error for the magnetic order of a compound of Np or Pu, and it can choose the wrong order, or give one to a crystal that really has none."}, "notes": ["The moments are spins alone, and a site's is that within a sphere whose radius is about 0.4 of its atom's shortest bond.", "A label such as Mo1 counts that element's sites, in the structure's order.", "The values with spin–orbit coupling rest on a further run, with no atom moved and the spins started along c. All the others leave it out. A small change in an actinide's spin doesn't show that the coupling matters little.", "The moments on neptunium are the spins alone, without the orbital moment, which opposes the spin and is usually as large or larger. The real moments on neptunium, and their order, may be quite different, or they may vanish.", "With spin–orbit coupling a gap in r²SCAN+U is usually too narrow, so it needn't be nearer the real one than the gap without."], "caution": "Some of these results are doubtful; see the notes after them.", "structure": {"cell": {"a": 5.297, "c": 11.482}, "sites": [["Na", "2a", 0, 0, 0], ["Np", "2c", 0, 0.5, 0.25], ["Mo", "2b", 0, 0, 0.5], ["Mo", "2d", 0, 0.5, 0.75], ["O", "8g", 0.1444, 0.2373, 0.4129], ["O", "8g", 0.1534, 0.74, 0.8323]], "relaxed_in": "r²SCAN+U (U = 1 eV on Np and 2.7 eV on Mo)", "starting_structure": "a calculated one from the Open Quantum Materials Database"}, "values": {"magnetic_order": "ferromagnetic", "kind_of_order_is_decided_in_this_method": true, "net_moment_μB_per_formula_unit": 4.0, "magnetisation_T": 0.29, "site_moments_μB": {"Np": 3.45, "Mo1": 0.04, "Mo2": 0.04}, "with_spin_orbit": {"sizes_of_spin_moments_μB": {"Np": 3.31}, "net_spin_moment_μB_per_formula_unit": 3.87}, "without_it_on_the_same_k_points": {"sizes_of_spin_moments_μB": {"Np": 3.45}, "net_spin_moment_μB_per_formula_unit": 4.0}, "list_of_orders": [{"order": "parallel spins", "energy_meV_per_magnetic_atom": 0}, {"order": "spins opposed in all of the Np–Np pairs at 5.28 Å, all at 5.32 Å and half at 6.85 Å", "energy_meV_per_magnetic_atom": 0.7}, {"order": "spins opposed in none of the Np–Np pairs at 5.28 Å, none at 5.32 Å and all at 6.85 Å", "energy_meV_per_magnetic_atom": 0.9}, {"order": "spins opposed in none of the Np–Np pairs at 5.28 Å, all at 5.32 Å and half at 6.85 Å", "energy_meV_per_magnetic_atom": 1.0}]}, "ground_state": {"method": "r²SCAN+U", "program": "dft", "energy_above_hull_meV_per_atom": 3}, "notes_on_the_results": {"notes": ["By their coarse meshes of k-points, the list's energies can be several meV off.", "This is the lowest state found from seven collinear starts. The list's distances and energies, per Np, are from rougher runs with fewer k-points, on the structure relaxed from parallel spins. With the full k-points, and relaxed only where that promised a gain, the best other state lies 0.8 meV per Np higher. The list leaves out further states, from +1.3 up.", "An order of the f orbitals strains the crystal by up to 0.4% and shifts atoms by up to 0.02 Å, which is averaged out in the structure that is given.", "The electrons with a U may settle in several states, and this is the lowest that a search found in this cell. The orbitals with a U have less symmetry than the starting structure, and the atoms were free to follow."]}}